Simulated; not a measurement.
{"property": "core-level binding energies and their shifts (XPS)", "surface": "Si₀.₅Ge₀.₅(100)-(2×1), with one H on each dimer atom", "species": "What this step leaves on the surface.", "step": "Ligand exchange on a hydrogen-ended face, on Si₀.₅Ge₀.₅(100)-(2×1), with one H on each dimer atom: Si₂Cl₆ binds at Si–H and loses Cl as HCl", "equation": "Si–H* + Si₂Cl₆ → Si–Si(SiCl₃)Cl₂* + HCl", "notation": "A star marks what is bound to the surface. SiCl₃ is trichlorosilyl.", "molecules": ["Si₂Cl₆, hexachlorodisilane (HCDS)", "HCl, hydrogen chloride"], "structure_from": "r²SCAN+rVV10 in our DFT code relaxed it, after a search with a learned potential. In that functional the step's energy is +0.28 eV, where a negative one is downhill. That doesn't show that the step occurs, and the product may have lower forms.", "series": ["Core levels after a step on several surfaces: Si₂Cl₆ binds at X–H and loses Cl as HCl, changing the surface", "Core levels after a step on Si₀.₅Ge₀.₅(100)-(2×1), with one H on each dimer atom: a precursor of Si binds at Si–H and loses Cl as HCl, changing the rest of the precursor"], "slab": "The slab was cut from the bulk crystal, with 7 atomic layers and an H-capped back. The lowest 2 layers and their H are held. Here its cell has 30 Si, 28 Ge, 23 H and 5 Cl in all, on 1.22 nm², which makes 0.82 of the added species per nm². The alloy is one random arrangement, with each layer half Ge and every dimer Si–Ge, whereas Ge gathers at a real face.", "definition": "A binding energy is the energy that takes one electron out of that atom's core shell, with the other electrons relaxed and the nuclei held, as in the main line of an X-ray photoelectron spectrum (XPS). It counts from the clean face's vacuum level, with the substrate's own lines held where they are on the clean face, as spectra are aligned in practice. A measured spectrum counts from the sample's Fermi level, and so lies several eV lower, so it's the distances between the lines here, the substrate's included, that compare with one. A shift is this line less the other, so that a positive one is a higher binding energy. Its initial-state part is the change in the depth of the shell's Kohn–Sham level without a hole, and its final-state part is the rest, which is negative where the hole is better screened. Satellites, multiplets and vibrations are left out.", "method": "Plane-wave PAW DFT in VASP 6.6.1, in r²SCAN, HSE06 and PBEsol, all on that one structure, with a cutoff of 450 eV, real-space projectors, Gaussian smearing of 0.05 eV, a shifted 2×2 mesh, and the Coulomb kernel cut off across the vacuum. The PAW files are Si_GW, Ge_d, H and Cl_GW. Each energy is the difference of two self-consistent total energies, with and without the hole (ΔSCF). The hole is spherical and has no spin, and the rest of the core is frozen. The runs have no spin. The electron leaves the slab. Our own classical correction turns the thin slab, with a hole in every cell, into a thick solid with one hole. It treats the hole as a charge in a layered dielectric (after Komsa and Pasquarello, Phys. Rev. Lett. 110, 095505, 2013), whose permittivity is the slab's own answer to a field in r²SCAN. With a hole the bands' fillings are held, with few or no empty bands, so VASP's warnings of too few bands and of their order are expected. The energy is minimised until a step gains under 3 meV, or for at most 16 steps (twice, if those still gain over 30), in PBEsol from the ground state's orbitals, and then in each other functional from the last one's. That aims at the state which grows out of the ground state, though where the hole pulls an empty level down, electrons can drift into it. Ge's 3d shell is in the valence, so a hole in its 3p shell stands in for one in 3d. HSE06 took one point of that mesh, plus r²SCAN's change from there to the whole mesh. Charges are Bader's, from critic2, and count the hole's own. They're only a rough guide to a shift, since a hole makes its atom's basin swell, and the border between two atoms of one element moves easily. So a species' gain of Bader electrons overstates what the hole draws from the slab, most of all where its atom is bonded to the surface. A bond here is a distance within about 0.4 Å of the sum of two covalent radii. For H that is 0.3 Å, so a line's fragment may be named without an H that bridges to the surface.", "scale": "The calculation gives only differences, so each functional is made to match one measured line of each element, which no shift depends on: Si 2p3/2 at 107.1 eV in SiH4 gas (our estimate from the 107.3 eV that Ozaki et al., 2016 give for Si 2p, which we take for the doublet's centre); Cl 2p3/2 at 207.39 eV in HCl gas (as given by Beach, 1985); Ge 3d5/2 at 36.85 eV in GeH4 gas (our estimate from the unresolved doublet's 36.9 eV in Perry and Jolly, 1973, on a later calibration).", "known_errors": "Our lab check was on bare and ended faces of Si, Ge, diamond and SiC, small organic molecules on Si and Ge, and bare III–V faces. r²SCAN missed 31 measured shifts between two lines of one element in one sample by 0.12 eV on average, or 25% of their mean size (HSE06 by 0.12 eV and PBEsol by 0.14 eV), and by 0.6 at most, and had the right sign in 24 of the 25 of 0.2 eV or more. It missed 6 distances between lines of unlike elements by 0.17 eV on average, or 0.06% (HSE06 by 0.16 eV and PBEsol by 0.24 eV), and by 0.3 at most. In a change of those from one species or surface to another it missed by 0.23 eV, or 25% of the changes' mean size. That met our own marks. It had no case like this one, with such a species on this sort of substrate, so these values' errors may be larger. On the molecules by which we chose the PAW files, r²SCAN's shifts differed on average from those of all-electron PySCF, whose whole core relaxes, by 0.18 eV for Si (7%; 6 molecules; 0.11 eV in the final-state part alone), 0.09 eV for Cl (3%; 7 molecules; 0.03 eV in the final-state part alone) and 0.04 eV for Ge (1%; 5 molecules; 0.10 eV in the final-state part alone). In tests on a few insulators and semiconductors, a line moved by 0.03 eV on average and 0.16 at most with the holes twice as far apart, at the same coverage (21 holes, in PBEsol); by 0.03 eV on average and 0.10 at most with a thicker slab (9 holes, in PBEsol); by 0.01 eV on average and 0.08 at most with a finer k-mesh (15 holes, in PBEsol); by 0.03 eV on average and 0.13 at most with a cutoff of 600 eV and exact projectors (9 holes, in r²SCAN). Between our thin slabs of one compound, the distance of the substrate's own lines from each other varies by up to about 0.4 eV (0.7 in SrTiO₃). No shift of a surface species from a free molecule was checked against measurements, and such a one also has the error of the face's vacuum level. The lines are for this coverage, and include the field of the species in the other cells. In three PBEsol tests outside metals, a quarter of the coverage moved a line by 0.14 to 0.37 eV, or 14 to 27% of the species' change to the vacuum level. A line also depends on its structure: bonds 0.02 Å shorter moved one molecule's Hf 4f by 0.22 eV.", "substrate": {"about": "Its own lines are of a hole on one atom near the clean slab's middle, which is only 4 Å under its outermost atoms, moved by their initial-state shifts to the mean of that element's atoms there.", "binding_energy_eV": {"Si 2p3/2": {"r²SCAN": 103.95, "HSE06": 104.0, "PBEsol": 104.08}, "Ge 3d5/2": {"r²SCAN": 33.63, "HSE06": 33.68, "PBEsol": 33.69}}, "standard_deviation_of_those_atoms'_levels_in_r²SCAN_eV": {"Si": 0.18, "Ge": 0.12}, "electronic_permittivity_in_the_slab's_middle_in_r²SCAN": 12.5, "change_of_the_vacuum_level_from_the_clean_face's_in_r²SCAN_eV": 0.29}, "lines": [{"line": "Si 2p3/2", "atom": "Si1", "which_is": "Si in Cl5Si2, bonded to 2 Cl and Si, and to Si of the surface", "atoms_like_it_with_itself": 1, "bond_lengths_ang": {"Cl": [2.06, 2.07], "Si": [2.33], "surface Si": [2.34]}, "height_over_the_clean_face's_outermost_heavy_atom_ang": 2.0, "binding_energy_eV": {"r²SCAN": 106.24, "HSE06": 106.35, "PBEsol": 106.16}, "shifts": [{"from": "the substrate's own line", "eV": {"r²SCAN": 2.29, "HSE06": 2.35, "PBEsol": 2.08}, "initial-state_part_in_r²SCAN_eV": 1.5, "final-state_part_in_r²SCAN_eV": 0.79}, {"from": "free Si2Cl6's Si bonded to 3 Cl and Si", "eV": {"r²SCAN": -2.94, "HSE06": -2.95, "PBEsol": -2.89}, "initial-state_part_in_r²SCAN_eV": -1.05, "final-state_part_in_r²SCAN_eV": -1.89}], "in_r²SCAN": {"bader_charge_without_and_with_the_hole_e": [1.34, 0.33], "species'_gain_of_bader_electrons_with_the_hole": 0.59, "correction_for_the_hole's_images_already_included_eV": 2.82}}, {"line": "Cl 2p3/2", "atom": "Cl2", "which_is": "Cl in Cl5Si2, bonded to Si", "atoms_like_it_with_itself": 5, "bond_lengths_ang": {"Si": [2.03]}, "height_over_the_clean_face's_outermost_heavy_atom_ang": 5.6, "binding_energy_eV": {"r²SCAN": 204.9, "HSE06": 204.9, "PBEsol": 204.81}, "shifts": [{"from": "free Si2Cl6's Cl bonded to Si", "eV": {"r²SCAN": -1.55, "HSE06": -1.56, "PBEsol": -1.61}, "initial-state_part_in_r²SCAN_eV": -0.34, "final-state_part_in_r²SCAN_eV": -1.21}], "in_r²SCAN": {"bader_charge_without_and_with_the_hole_e": [-0.73, 0.02], "species'_gain_of_bader_electrons_with_the_hole": 0.29, "range_of_the_like_atoms'_initial-state_shifts_from_this_one_eV": [-0.07, 0.05], "correction_for_the_hole's_images_already_included_eV": 3.35}}, {"line": "Si 2p3/2", "atom": "Si3", "which_is": "Si in Cl5Si2, bonded to 3 Cl and Si", "atoms_like_it_with_itself": 1, "bond_lengths_ang": {"Cl": [2.03, 2.04, 2.05], "Si": [2.33]}, "height_over_the_clean_face's_outermost_heavy_atom_ang": 3.8, "binding_energy_eV": {"r²SCAN": 107.42, "HSE06": 107.53, "PBEsol": 107.24}, "shifts": [{"from": "the substrate's own line", "eV": {"r²SCAN": 3.47, "HSE06": 3.53, "PBEsol": 3.16}, "initial-state_part_in_r²SCAN_eV": 2.16, "final-state_part_in_r²SCAN_eV": 1.31}, {"from": "free Si2Cl6's Si bonded to 3 Cl and Si", "eV": {"r²SCAN": -1.76, "HSE06": -1.77, "PBEsol": -1.81}, "initial-state_part_in_r²SCAN_eV": -0.39, "final-state_part_in_r²SCAN_eV": -1.37}], "in_r²SCAN": {"bader_charge_without_and_with_the_hole_e": [2.03, 1.35], "species'_gain_of_bader_electrons_with_the_hole": 0.35, "correction_for_the_hole's_images_already_included_eV": 3.11}}, {"line": "Si 2p3/2", "atom": "Si4", "which_is": "surface Si bonded to Si and 2 Ge, and to Si of the species", "atoms_like_it_with_itself": 1, "bond_lengths_ang": {"Si": [2.36], "Ge": [2.4, 2.47], "species Si": [2.34]}, "height_over_the_clean_face's_outermost_heavy_atom_ang": -0.1, "binding_energy_eV": {"r²SCAN": 104.08, "HSE06": 104.17, "PBEsol": 104.2}, "shifts": [{"from": "the substrate's own line", "eV": {"r²SCAN": 0.13, "HSE06": 0.17, "PBEsol": 0.12}, "initial-state_part_in_r²SCAN_eV": 0.06, "final-state_part_in_r²SCAN_eV": 0.07}], "in_r²SCAN": {"bader_charge_without_and_with_the_hole_e": [0.33, -1.05], "correction_for_the_hole's_images_already_included_eV": 2.54}}], "agreement_of_the_functionals": {"shifts_whose_sign_they_agree_on": 6, "shifts_whose_sign_they_disagree_on": 0, "their_mean_span": "0.14 eV, or 7% of the shifts' mean size"}, "clean_face's_top_atoms'_binding_energies_in_r²SCAN_eV": ["Si bonded to H and 3 Ge, 0.0 Å deep: 104.17", "Si bonded to H, Si and 2 Ge, 0.1 Å deep: 104.14", "Si bonded to H, 2 Si and Ge, 0.1 Å deep: 104.13", "Si bonded to Si and 3 Ge, 1.3 Å deep: 103.95"], "structure": {"about": "In Å, with z along the outward normal. The atoms with lines are numbered, and the rest of the species and the slab's nearest atoms follow.", "cell_ang": [[11.067, 0.0, 0.0], [0.0, 11.067, 0.0], [0.0, 0.0, 25.0]], "atoms": ["Si1 0.00 0.00 0.00", "Cl2 0.28 -0.34 3.63", "Si3 0.99 -1.01 1.85", "Si4 0.81 -0.79 -2.05", "Cl 0.65 -3.03 1.71", "Cl 3.01 -0.66 1.75", "Cl 0.29 2.03 0.19", "Cl -2.03 -0.34 0.16", "Si 1.76 0.98 -3.28", "Ge -1.03 -1.82 -3.20", "Ge 2.54 -2.55 -1.95", "H 3.18 2.29 -0.56", "H -2.63 2.70 -0.53", "H -2.41 -3.36 -0.53", "H 2.94 -2.89 -0.51", "H 0.11 5.25 -0.60", "H -5.44 -0.22 -0.58", "Si 3.04 -0.32 -4.76"]}, "run_times": ["the ground state of a slab in VASP, in PBEsol and then r²SCAN, with its answer to a field (86 atoms): 866 s on 16 vCPUs (Intel Xeon).", "the ground state of a slab in VASP, in PBEsol and then r²SCAN and then HSE06 (86 atoms): 1,977 s on 16 vCPUs (AMD EPYC).", "a core hole of a slab in VASP, in PBEsol and then r²SCAN, 4 runs (86 atoms): 395 to 543 s each on 16 vCPUs (AMD EPYC, Intel Xeon).", "a core hole of a slab in VASP, in PBEsol and then r²SCAN and then HSE06, 4 runs (86 atoms): 830 to 1,249 s each on 16 vCPUs (AMD EPYC, Intel Xeon)."]}